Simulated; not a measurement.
{"material": "Mg(0001) on LiYF₄(112) (scheelite structure)", "family": "metal films on oxides and halides", "design": {"metal": "Mg(0001)", "substrate": "LiYF4(112)"}, "interface": "Mg(0001) on LiYF₄(112) (scheelite structure)", "metal_structure": "hcp", "model": "A clean film on a clean face, at 0 K. It is strained to a common cell with at least six of its atoms to a layer, and never to a smaller one or a multiple of that, even where the two lattices match, so it usually meets the face at many different sites. The work of adhesion is the work to part them, or twice the metal's surface energy if that is less. The contact angle follows from it by the Young–Dupré equation.", "method": "r²SCAN+rVV10 with PAW at 450 eV, in the DFT code. The learned potential PET-MAD searched for the face's reconstruction and the film's placing, and DFT relaxed the lowest that it found, with the ceramic's lower half held and the film's outer layers rigid. There is no dipole correction. Each material's crystal and surface energy, and an insulator's band edges, were calculated once beforehand, and aren't among this design's timed runs.", "check_against_measurements": {"summary": "The work of adhesion was compared with published wetting, mostly read at second hand (Harding 1970, Ogino 1973, Li 1992, Gladkikh 2015, and others). Nearly all is of liquid drops, whose works were divided by 0.78, the median ratio of the liquids' measured tensions to the calculated surface energies. On 46 pairs, changes were 0.73 J/m² off, against 0.84 for predicting none, but changes of substrate alone were no better than predicting none, and Fe, Co and Ni on silica came out about 1 J/m² too low. So the least change is supported only for a change of metal. A single contact angle, fitted to all pairs, does better, at 0.60. Pairs that reacted in the laboratory were left out, though some are allowed here, such as Ti on MgO. The angle was not scored, and the height and the barrier are unchecked. Three pairs that were found later, on Y₂O₃ and BaTiO₃, were missed by 0.4 to 0.6 J/m², and leave those figures nearly as they are. Only 16 of the listed crystals were compared, so the rest are unchecked, as are films of Sb, Bi and compounds.", "properties": {"work of adhesion": {"bar": "missed, with an error in a change of 0.73 J/m² where at most 0.45 was allowed, and 73% of signs right where 80% were needed", "least_change_taken_as_resolved": "0.8 J/m²"}}, "failed": {"a work of adhesion's change between two substrates": "an error in a change of 0.68 J/m², against a bar of 0.45 and 0.60 for predicting no change"}}, "work_of_adhesion_J_per_m2": 0.36, "work_to_part_J_per_m2": 0.36, "work_to_part_before_sides_relax_J_per_m2": 0.71, "work_to_part_by_PET_MAD_J_per_m2": 0.35, "contact_angle_degrees": 117, "metal_surface_energy_J_per_m2": 0.66, "ceramic_surface_energy_mean_of_both_faces_J_per_m2": 0.75, "first_layer_above_highest_ceramic_atom_angstrom": 1.92, "first_layer_to_nearest_ceramic_atom": {"Mg–F": {"least_angstrom": 2.07, "mean_angstrom": 2.7}, "Mg–Li": {"least_angstrom": 3.11, "mean_angstrom": 3.77}, "Mg–Y": {"least_angstrom": 3.37, "mean_angstrom": 3.81}}, "in_the_top_angstrom_of_a_cell_of_the_bare_face": "4 F", "area_angstrom2": 140.8, "film_principal_strains": [0.0148, -0.0124], "angle_as_laid_between_film_shortest_in_plane_bond_and_face_shortest_repeat_degrees": 0.0, "k_mesh": [4, 1, 1], "electron_barrier_with_HSE06_edges_eV": 2.95, "ceramic_HSE06_gap_on_its_mesh_eV": 10.41, "barrier_range_over_the_middle_atoms_eV": 0.75, "barrier_definition": "The bulk's HSE06 conduction edge, lined up on the electrostatic potential at the slab's middle atoms, less the slab's r²SCAN+rVV10 Fermi level. The range is the span of those atoms' line-ups. That span is between single sites of a thin, relaxed slab, and isn't the mean's error. In 173 test designs the innermost atoms alone moved the mean by at most about 0.25 eV.", "bulk_HSE06_and_r2SCAN_edges_seconds_on_16_CPUs": 134, "crystals": ["LiYF₄ is indexed in I41/a, with a = 5.135 Å, c = 10.692 Å, as DFT relaxed it. It started from the Crystallography Open Database's entry 2001129, which PET-MAD relaxed first."], "structure_relaxed_by_PET_MAD": {"cell_angstrom": [[0.0, 6.462, 0.0], [-21.784, 0.0, 0.0], [0.0, 0.0, 29.234]], "elements": ["F", "F", "F", "F", "F", "F", "F", "F", "F", "F", "F", "F", "Li", "Li", "Li", "Li", "Li", "Li", "Y", "Y", "Y", "Y", "Y", "Y", "F", "F", "F", "F", "F", "F", "F", "F", "F", "F", "F", "F", "F", "F", "F", "F", "F", "F", "F", "F", "F", "F", "F", "F", "Li", "Li", "Li", "Li", "Li", "Li", "Y", "Y", "Y", "Y", "Y", "Y", "F", "F", "F", "F", "F", "F", "F", "F", "F", "F", "F", "F", "F", "F", "F", "F", "F", "F", "F", "F", "F", "F", "F", "F", "Li", "Li", "Li", "Li", "Li", "Li", "Y", "Y", "Y", "Y", "Y", "Y", "F", "F", "F", "F", "F", "F", "F", "F", "F", "F", "F", "F", "Mg", "Mg", "Mg", "Mg", "Mg", "Mg", "Mg", "Mg", "Mg", "Mg", "Mg", "Mg", "Mg", "Mg", "Mg", "Mg", "Mg", "Mg", "Mg", "Mg", "Mg", "Mg", "Mg", "Mg", "Mg", "Mg", "Mg", "Mg", "Mg", "Mg", "Mg", "Mg", "Mg", "Mg", "Mg", "Mg", "Mg", "Mg", "Mg", "Mg", "Mg", "Mg", "Mg", "Mg", "Mg", "Mg", "Mg", "Mg", "Mg", "Mg", "Mg", "Mg", "Mg", "Mg", "Mg", "Mg", "Mg", "Mg", "Mg", "Mg", "Mg", "Mg", "Mg", "Mg"], "positions_angstrom": [[-1.198, 0.809, 5.5], [-8.459, 0.809, 5.5], [-15.721, 0.809, 5.5], [-5.635, 1.029, 5.938], [-12.896, 1.029, 5.938], [-20.157, 1.029, 5.938], [-3.721, 5.167, 5.834], [-10.982, 5.167, 5.834], [-18.244, 5.167, 5.834], [-7.106, 4.51, 6.214], [-14.367, 4.51, 6.214], [-21.628, 4.51, 6.214], [-5.363, 5.692, 6.499], [-12.624, 5.692, 6.499], [-19.885, 5.692, 6.499], [-3.734, 2.269, 6.659], [-10.995, 2.269, 6.659], [-18.256, 2.269, 6.659], [-1.832, 5.529, 6.69], [-9.093, 5.529, 6.69], [-16.354, 5.529, 6.69], [-21.757, 2.245, 6.705], [-7.234, 2.245, 6.705], [-14.495, 2.245, 6.705], [-2.033, 3.228, 6.669], [-9.295, 3.228, 6.669], [-16.556, 3.228, 6.669], [-5.236, 2.961, 7.533], [-12.498, 2.961, 7.533], [-19.759, 2.961, 7.533], [-3.098, 0.779, 7.56], [-10.359, 0.779, 7.56], [-17.621, 0.779, 7.56], [-0.351, 0.409, 7.892], [-7.612, 0.409, 7.892], [-14.873, 0.409, 7.892], [-5.026, 5.452, 8.483], [-12.287, 5.452, 8.483], [-19.549, 5.452, 8.483], [-2.23, 5.169, 8.842], [-9.491, 5.169, 8.842], [-16.752, 5.169, 8.842], [-0.229, 3.07, 8.804], [-7.491, 3.07, 8.804], [-14.752, 3.07, 8.804], [-3.422, 2.619, 9.544], [-10.683, 2.619, 9.544], [-17.945, 2.619, 9.544], [-1.815, 3.574, 9.684], [-9.077, 3.574, 9.684], [-16.338, 3.574, 9.684], [0.0, 0.343, 9.683], [-7.261, 0.343, 9.683], [-14.523, 0.343, 9.683], [-5.446, 3.574, 9.684], [-12.707, 3.574, 9.684], [-19.969, 3.574, 9.684], [-3.631, 0.343, 9.683], [-10.892, 0.343, 9.683], [-18.153, 0.343, 9.683], [-5.66, 1.303, 9.945], [-12.928, 1.315, 9.872], [-20.177, 1.27, 10.022], [-1.618, 0.801, 10.619], [-8.873, 0.807, 10.635], [-16.105, 0.815, 10.612], [-6.91, 5.172, 10.52], [-14.115, 5.202, 10.547], [-21.382, 5.166, 10.571], [-4.131, 4.97, 10.934], [-11.335, 4.939, 10.894], [-18.594, 4.958, 10.946], [-1.408, 3.325, 11.561], [-8.86, 3.413, 11.578], [-15.871, 3.419, 11.631], [-6.026, 3.167, 11.896], [-13.108, 3.21, 11.887], [-20.463, 3.098, 11.821], [-3.882, 1.071, 11.949], [-11.166, 0.995, 11.861], [-18.282, 1.086, 11.958], [-7.152, 0.636, 12.656], [-14.171, 0.679, 12.664], [-21.566, 0.477, 12.667], [-5.541, 1.528, 12.563], [-12.572, 1.706, 12.79], [-20.059, 1.388, 12.217], [-3.731, 4.792, 12.759], [-10.894, 4.537, 12.645], [-18.044, 4.586, 12.77], [-1.872, 1.486, 12.784], [-9.238, 1.527, 12.765], [-16.241, 1.538, 12.755], [-21.791, 4.694, 12.706], [-7.372, 4.834, 12.634], [-14.356, 4.888, 12.695], [-2.034, 5.683, 12.828], [-9.393, 5.712, 12.902], [-16.439, 5.72, 12.924], [-5.475, 5.189, 13.707], [-12.317, 5.218, 13.657], [-19.76, 4.735, 13.705], [-3.15, 3.249, 13.673], [-10.93, 2.757, 13.675], [-17.441, 3.006, 13.868], [-0.44, 2.817, 13.925], [-8.158, 3.211, 13.974], [-14.721, 3.2, 14.057], [-33.113, 8.688, 15.747], [-33.372, 5.547, 15.589], [-30.471, 6.892, 16.104], [-27.711, 8.593, 16.19], [-30.394, 3.765, 15.934], [-27.66, 5.472, 15.758], [-25.013, 7.118, 16.089], [-22.272, 8.891, 15.95], [-25.033, 3.74, 15.661], [-22.4, 5.731, 16.132], [-19.66, 7.347, 16.162], [-17.128, 8.968, 15.858], [-19.693, 4.292, 15.694], [-16.891, 5.878, 15.975], [-36.023, 7.14, 16.002], [-36.094, 3.859, 16.01], [-34.096, 7.139, 18.48], [-34.106, 3.901, 18.404], [-31.43, 5.471, 18.587], [-28.671, 7.114, 18.638], [-31.379, 8.724, 18.512], [-28.664, 3.934, 18.532], [-25.945, 5.543, 18.509], [-23.206, 7.25, 18.639], [-25.912, 8.802, 18.616], [-23.248, 3.998, 18.528], [-20.507, 5.639, 18.602], [-17.788, 7.254, 18.633], [-20.5, 8.923, 18.58], [-17.791, 4.037, 18.447], [-36.836, 5.561, 18.6], [-36.873, 8.77, 18.54], [-33.254, 8.804, 21.171], [-33.254, 5.573, 21.171], [-30.531, 7.188, 21.171], [-27.808, 8.804, 21.171], [-30.531, 3.957, 21.171], [-27.808, 5.573, 21.171], [-25.085, 7.188, 21.171], [-22.362, 8.804, 21.171], [-25.085, 3.957, 21.171], [-22.362, 5.573, 21.171], [-19.639, 7.188, 21.171], [-16.916, 8.804, 21.171], [-19.639, 3.957, 21.171], [-16.916, 5.573, 21.171], [-35.977, 7.188, 21.171], [-35.977, 3.957, 21.171], [-34.161, 7.188, 23.734], [-34.161, 3.957, 23.734], [-31.438, 5.573, 23.734], [-28.715, 7.188, 23.734], [-31.438, 8.804, 23.734], [-28.715, 3.957, 23.734], [-25.992, 5.573, 23.734], [-23.269, 7.188, 23.734], [-25.992, 8.804, 23.734], [-23.269, 3.957, 23.734], [-20.546, 5.573, 23.734], [-17.824, 7.188, 23.734], [-20.546, 8.804, 23.734], [-17.824, 3.957, 23.734], [-36.884, 5.573, 23.734], [-36.884, 8.804, 23.734]]}, "structure_relaxed_by_DFT": {"cell_angstrom": [[0.0, 6.462, 0.0], [-21.784, 0.0, 0.0], [0.0, 0.0, 29.234]], "elements": ["F", "F", "F", "F", "F", "F", "F", "F", "F", "F", "F", "F", "Li", "Li", "Li", "Li", "Li", "Li", "Y", "Y", "Y", "Y", "Y", "Y", "F", "F", "F", "F", "F", "F", "F", "F", "F", "F", "F", "F", "F", "F", "F", "F", "F", "F", "F", "F", "F", "F", "F", "F", "Li", "Li", "Li", "Li", "Li", "Li", "Y", "Y", "Y", "Y", "Y", "Y", "F", "F", "F", "F", "F", "F", "F", "F", "F", "F", "F", "F", "F", "F", "F", "F", "F", "F", "F", "F", "F", "F", "F", "F", "Li", "Li", "Li", "Li", "Li", "Li", "Y", "Y", "Y", "Y", "Y", "Y", "F", "F", "F", "F", "F", "F", "F", "F", "F", "F", "F", "F", "Mg", "Mg", "Mg", "Mg", "Mg", "Mg", "Mg", "Mg", "Mg", "Mg", "Mg", "Mg", "Mg", "Mg", "Mg", "Mg", "Mg", "Mg", "Mg", "Mg", "Mg", "Mg", "Mg", "Mg", "Mg", "Mg", "Mg", "Mg", "Mg", "Mg", "Mg", "Mg", "Mg", "Mg", "Mg", "Mg", "Mg", "Mg", "Mg", "Mg", "Mg", "Mg", "Mg", "Mg", "Mg", "Mg", "Mg", "Mg", "Mg", "Mg", "Mg", "Mg", "Mg", "Mg", "Mg", "Mg", "Mg", "Mg", "Mg", "Mg", "Mg", "Mg", "Mg", "Mg"], "positions_angstrom": [[-1.198, 0.809, 5.5], [-8.459, 0.809, 5.5], [-15.721, 0.809, 5.5], [-5.635, 1.029, 5.938], [-12.896, 1.029, 5.938], [-20.157, 1.029, 5.938], [-3.721, 5.167, 5.834], [-10.982, 5.167, 5.834], [-18.244, 5.167, 5.834], [-7.106, 4.51, 6.214], [-14.367, 4.51, 6.214], [-21.628, 4.51, 6.214], [-5.363, 5.692, 6.499], [-12.624, 5.692, 6.499], [-19.885, 5.692, 6.499], [-3.734, 2.269, 6.659], [-10.995, 2.269, 6.659], [-18.256, 2.269, 6.659], [-1.832, 5.529, 6.69], [-9.093, 5.529, 6.69], [-16.354, 5.529, 6.69], [-21.757, 2.245, 6.705], [-7.234, 2.245, 6.705], [-14.495, 2.245, 6.705], [-2.033, 3.228, 6.669], [-9.295, 3.228, 6.669], [-16.556, 3.228, 6.669], [-5.236, 2.961, 7.533], [-12.498, 2.961, 7.533], [-19.759, 2.961, 7.533], [-3.098, 0.779, 7.56], [-10.359, 0.779, 7.56], [-17.621, 0.779, 7.56], [-0.351, 0.409, 7.892], [-7.612, 0.409, 7.892], [-14.873, 0.409, 7.892], [-5.026, 5.452, 8.483], [-12.287, 5.452, 8.483], [-19.549, 5.452, 8.483], [-2.23, 5.169, 8.842], [-9.491, 5.169, 8.842], [-16.752, 5.169, 8.842], [-0.229, 3.07, 8.804], [-7.491, 3.07, 8.804], [-14.752, 3.07, 8.804], [-3.422, 2.619, 9.544], [-10.683, 2.619, 9.544], [-17.945, 2.619, 9.544], [-1.815, 3.574, 9.684], [-9.077, 3.574, 9.684], [-16.338, 3.574, 9.684], [0.0, 0.343, 9.683], [-7.261, 0.343, 9.683], [-14.523, 0.343, 9.683], [-5.446, 3.574, 9.684], [-12.707, 3.574, 9.684], [-19.969, 3.574, 9.684], [-3.631, 0.343, 9.683], [-10.892, 0.343, 9.683], [-18.153, 0.343, 9.683], [-5.656, 1.307, 9.858], [-12.924, 1.319, 9.785], [-20.17, 1.297, 9.769], [-1.62, 0.829, 10.528], [-8.886, 0.828, 10.537], [-16.119, 0.846, 10.516], [-6.897, 5.164, 10.483], [-14.092, 5.204, 10.503], [-21.377, 5.161, 10.528], [-4.116, 4.968, 10.895], [-11.316, 4.933, 10.851], [-18.588, 4.956, 10.922], [-1.373, 3.336, 11.508], [-8.798, 3.37, 11.518], [-15.812, 3.397, 11.537], [-5.987, 3.158, 11.854], [-13.069, 3.22, 11.85], [-20.445, 3.067, 11.784], [-3.868, 1.09, 11.877], [-11.174, 1.017, 11.806], [-18.322, 1.108, 11.893], [-7.145, 0.637, 12.517], [-14.179, 0.694, 12.507], [-21.523, 0.503, 12.561], [-5.521, 1.514, 12.588], [-12.579, 1.71, 12.807], [-19.962, 1.546, 12.741], [-3.703, 4.821, 12.744], [-10.889, 4.521, 12.627], [-18.055, 4.646, 12.788], [-1.837, 1.507, 12.726], [-9.224, 1.509, 12.732], [-16.245, 1.546, 12.687], [-21.767, 4.717, 12.686], [-7.348, 4.822, 12.625], [-14.353, 4.897, 12.671], [-2.009, 5.713, 12.69], [-9.375, 5.695, 12.705], [-16.428, 5.734, 12.743], [-5.413, 5.261, 13.574], [-12.316, 5.258, 13.571], [-19.758, 4.714, 13.667], [-3.084, 3.265, 13.603], [-10.898, 2.792, 13.593], [-17.451, 3.026, 13.75], [-0.364, 2.794, 13.848], [-8.174, 3.201, 13.917], [-14.738, 3.168, 13.962], [-33.124, 8.738, 15.709], [-33.387, 5.573, 15.537], [-30.463, 6.917, 16.022], [-27.686, 8.651, 16.096], [-30.371, 3.803, 15.872], [-27.618, 5.501, 15.667], [-24.986, 7.13, 16.023], [-22.243, 8.877, 15.884], [-24.998, 3.751, 15.62], [-22.381, 5.691, 16.096], [-19.629, 7.314, 16.088], [-17.124, 8.966, 15.799], [-19.679, 4.251, 15.683], [-16.886, 5.831, 15.995], [-36.01, 7.148, 15.999], [-36.095, 3.843, 15.952], [-34.084, 7.146, 18.439], [-34.113, 3.902, 18.342], [-31.416, 5.465, 18.496], [-28.646, 7.118, 18.54], [-31.373, 8.734, 18.446], [-28.648, 3.938, 18.479], [-25.928, 5.526, 18.435], [-23.194, 7.241, 18.581], [-25.901, 8.803, 18.548], [-23.238, 3.973, 18.484], [-20.489, 5.612, 18.54], [-17.779, 7.249, 18.576], [-20.493, 8.91, 18.507], [-17.798, 4.013, 18.419], [-36.831, 5.54, 18.553], [-36.878, 8.777, 18.494], [-33.249, 8.798, 21.103], [-33.249, 5.567, 21.103], [-30.526, 7.183, 21.103], [-27.803, 8.798, 21.103], [-30.526, 3.952, 21.103], [-27.803, 5.567, 21.103], [-25.08, 7.183, 21.103], [-22.357, 8.798, 21.103], [-25.08, 3.952, 21.103], [-22.357, 5.567, 21.103], [-19.634, 7.183, 21.103], [-16.911, 8.798, 21.103], [-19.634, 3.952, 21.103], [-16.911, 5.567, 21.103], [-35.972, 7.183, 21.103], [-35.972, 3.952, 21.103], [-34.157, 7.183, 23.665], [-34.157, 3.952, 23.665], [-31.434, 5.567, 23.665], [-28.711, 7.183, 23.665], [-31.434, 8.798, 23.665], [-28.711, 3.952, 23.665], [-25.988, 5.567, 23.665], [-23.265, 7.183, 23.665], [-25.988, 8.798, 23.665], [-23.265, 3.952, 23.665], [-20.542, 5.567, 23.665], [-17.819, 7.183, 23.665], [-20.542, 8.798, 23.665], [-17.819, 3.952, 23.665], [-36.88, 5.567, 23.665], [-36.88, 8.798, 23.665]]}, "run_times": ["search of a film's placings with PET-MAD (172 atoms): 208 s on 16 vCPUs (AMD EPYC).", "r²SCAN+rVV10 relaxation of a slab, 5 runs (64 to 172 atoms): 26 to 439 s each on 16 vCPUs (AMD EPYC, Intel Xeon).", "r²SCAN+rVV10 levels of a slab (172 atoms): 64 s on 16 vCPUs (AMD EPYC)."]}